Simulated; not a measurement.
{"title": "A matched pair for the selective deposition of HfO₂: Hf(NMe₂)₄, with aniline as the inhibitor, on W(110) and on fluorinated HfO₂", "precursor": "Hf(NMe₂)₄ [tetrakis(dimethylamido)hafnium]", "inhibitor": "aniline", "co-reactant": "H₂O [water]", "series": ["Selective deposition: Hf(NMe₂)₄ [tetrakis(dimethylamido)hafnium], after aniline, on two surfaces. The first is bare W(110), and the second is each member in turn"], "method": "Plane-wave PAW DFT, on periodic slabs. Learned potentials quenched any glass and proposed the poses and paths, and r²SCAN+rVV10 refined the lowest, so it gives the structures, bond lengths and charges. The other functionals' energies are single points on those structures, with hybrids only where the slab has a gap. A lower pose or path may exist, and only a few sorts of first reaction were searched. On a layer those were up to three sorts at what is left of the surface, and one attack on the inhibitor.", "known_errors": "Such calculations failed our test of whether they predict a measured selectivity. A kinetic rule, which we fixed beforehand, turned their energies into a call of growth on one surface, on the other, or with no selectivity. It was right for 22 of 50 published cases (44%), where always saying “no selectivity” is right for 25. Of the 25 selective cases it got 6 and had 3 backwards, and it called 9 of the other 25 selective. Where all the functionals agreed it was right for 19 of 38. On 24 further cases it got 11, as does that same guess. This tests the slabs, the energies and that rule together, and says nothing of any one energy's accuracy. The simpler comparisons of rates that are given here weren't tested themselves, and neither they nor the methods' agreement should be read as a forecast of whether or where a film grows. Each surface is one small, ideal patch, which is taken to stay as it is. A rate is that of the most reactive site that was found, however scarce, so a face with few such sites can seem as reactive as one with many. Steps, grain boundaries, dirt, later reactions, the precursor's decomposition in the gas and the growth of nuclei are left out, so a ratio of first steps' rates isn't a film's selectivity. This method's transition states missed our check against measurements: r²SCAN+rVV10 put 18 of 19, mostly of small molecules on silicon and metals, lower against the gas than experiments do, and was off by 0.38 eV on average (76% of their mean size, or 3.7 decades in a rate at 250 °C), and rev-vdW-DF2 by 0.30 eV (59%). A second check judged r²SCAN+rVV10's mean errors by pass marks that we fixed beforehand. Its measurements are mostly of small molecules, and its desorptions mostly of weakly bound ones, near 200 K. The 55 free-energy barriers to desorption from metals were 22% off, mostly too high, which passes, but is no better than guessing one value for all (rev-vdW-DF2 was 30% off, mostly too low, and misses). Without Au and Ag r²SCAN+rVV10's error is 32%, which would miss. The 31 on bare oxides and graphite were 18% off, which passes (rev-vdW-DF2 was 29% off, and misses). The 20 prefactors of desorption were 1.5 decades off, mostly too high, which only just passes, but is no better than guessing one value for all. The 16 free-energy barriers to a first reaction on metals were 26% off, mostly too low, which misses (rev-vdW-DF2 was 26% off, mostly too low, and misses). The 14 free-energy barriers to a layer's decomposition on metals were 51% off, mostly too high, which misses, and is no better than guessing one value for all (rev-vdW-DF2 was 50% off, and misses). The worst was four times too high, in a perfect layer that left its fragments no free site, and 3 more layers gave no value. The 10 chances that a precursor reacts at a collision were 4.2 decades off, too high in 8, which misses, and is no better than guessing one value for all (rev-vdW-DF2 was 4.0 decades off, too high in 8, and misses). About half of those references are our estimates from the dose that saturates a face, whereas the calculation is for its best site. The 12 chances that H₂ or CH₄ reacts at a collision with a metal were 1.6 decades off, too high in 12, which passes (rev-vdW-DF2 was 1.0 decades off, too high in 10, and passes). The 43 full layers' densities were 27% off, which misses. On metals the outcome was right for 42 of 43 molecules that react on heating, and 18 of 27 that leave whole, which misses. Another 5 of its slowest cases hadn't ended. No rate was checked for a precursor of Mo, Ru or Hf, on a native oxide, or for any precursor on a layer. The fluorinated HfO₂ slab isn't in its lowest form. The values here count from the slab as it was prepared, unless they say otherwise.", "definitions": "Energies are electronic ones, in eV, with no zero-point term. A binding energy, a top and a reaction energy count from the surface and the molecule apart, and are negative where they lie lower. A reaction's top is its highest saddle, or what stands in for one, and its products may lie higher still. Its barrier is that top above the whole molecule's bound state, as it's given. No barrier was searched between that state and the gas or a path's start, so the desorption barrier is taken as the binding's size. A reaction's values are those of the site where its path was followed, and its product may lie lower at another. A table of the fastest reaction's rates takes each method's own fastest at each temperature. But on a layer each reaction's way in from the gas was followed too, and gives the top where it's the harder step. A layer's loss counts from the intact layer, with any co-reactant apart. It's that of one of the better-held molecules, so a weaker one may go sooner, and the last ones later. A method that has no value for it is given r²SCAN+rVV10's in the fates. Those and the uptakes are a freshly dosed layer's, before any co-reactant. A star marks what is bound to the surface, and ·H a molecule or ligand that has taken up a hydrogen.", "rates": {"about": "Rates are by transition-state theory, from each named method's energies on r²SCAN+rVV10's structures, with a value for each temperature. The spread is the range of the methods' logarithms. rev-vdW-DF2 and optB88-vdW are close kin, so their agreement shows little. Gases are ideal, with their translation, rigid rotation, symmetry number and spin. Calculated vibrations are r²SCAN+rVV10's harmonic ones, of the whole molecule and of the surface's light atoms that it engages. A small imaginary one counts as real, and any under 50 cm⁻¹ is raised to that. Vibrations from the clean face are r²SCAN+rVV10's harmonic ones for the same sort of state without the inhibitor, so they leave out any entropy that crowding takes. Estimated vibrations come from a rule of ours, which turns a gas's rigid motions into soft vibrations and is fitted to calculated ones, so their prefactors are only typical ones. On 919 calculated states, most of them outside that fit, it misses the free energy's thermal part by 12% on average (about 13-fold in a rate at 280 °C), and by far more with bulky ligands, so it's shifted to match a like calculated state where there is one. For a bulky precursor that is bonded or reacting on an insulator's layer, that shift instead comes from fits of ours to how tightly its structure is held, made on about 4,000 calculated states. With each face left out in turn, they miss those states' thermal part by 5% on average (about threefold in a rate at 250 °C). They're less sure in the most crowded states, and at a top that is no saddle. On a conductor's layer the same fits are used, and are less sure, since they were made on insulators. They're corrected there by half of their mean miss on the clean face, for that precursor or else for others. Every site is taken to cover 0.2 nm², to match the calculated one, to ignore its neighbours and to trap each molecule that strikes it while it's empty. Desorption follows from that by detailed balance. “At once” marks a constant over kT/h, about 10¹³ s⁻¹, where this theory fails and no spread is given. A reaction's rate is how fast an unreacted site is converted for good, if that were its only reaction. A product can fall back until its by-product leaves, or until a further step uses it up, which is assumed to take a second. Only the time that a site spends unreacted is counted, so a rate can exceed that step's. A layer's group that leaves as a molecule counts as lost only once it's in the gas. An H atom that splits off an arriving molecule on a metal is assumed not to return. The rate includes the wait for a molecule, so it can't exceed the collisions, and methods that all reach that limit may still differ on the barrier. Tunnelling, other conformers and a weakly bound molecule's free gliding are left out, so the spread isn't the whole error. These are single steps on an ideal face, and not rates of growth.", "celsius": [150, 250, 350], "pressures_Pa": {"precursor": 10, "inhibitor": 100, "co-reactant": 100}}, "surfaces": {"W(110)": {"is": "bare W(110)", "work_function_eV": {"r²SCAN+rVV10": 4.99}}, "fluorinated HfO₂": {"is": "amorphous HfO₂ with 6.7 F per nm²", "note": "This is one patch of 1.2 nm² of one glass, whose sites differ from each other and from other patches'.", "slab's_band_edges_from_the_vacuum_eV": {"r²SCAN+rVV10": {"highest_filled": -7.09, "lowest_empty": -2.74}, "HSE06-D3(BJ)": {"highest_filled": -7.78, "lowest_empty": -2.34}}}}, "precursor_on_the_clean_surfaces": {"W(110)": {"whole_molecule": {"held_by": "3 bonds between its Hf and the face's W and 3 bonds between its N and the face's W", "shortest_distances_Å": {"its Hf to the face's W": 2.97, "its N to the face's W": 2.3}, "its_most_stretched_bond": "Hf–N, by 7%", "bader_charge_of_the_bound_molecule_e": -0.37, "binding_energy_eV": {"r²SCAN+rVV10": -4.02, "rev-vdW-DF2": -3.41, "optB88-vdW": -3.36, "spread": "0.66 eV (16%)"}, "vibrations": "calculated", "desorption": {"log10_prefactor_per_second_at_250_C": 23.8, "log10_rate_constant_per_second": {"r²SCAN+rVV10": [-23.7, -14.6, -8.5], "rev-vdW-DF2": [-16.6, -8.8, -3.6], "optB88-vdW": [-15.9, -8.3, -3.2], "spread": [7.8, 6.3, 5.3]}}}, "fastest_reaction_by_r²SCAN+rVV10_at_250_C": {"equation": "Hf(NMe₂)₄ → C₈H₂₃HfN₄* + H*, by C–H scission", "sort": "scission of one of its C–H bonds", "lengths_at_its_top_Å": {"C–H, parting": 1.48}, "bader_charge_of_the_gas's_atoms_at_its_end_e": -1.24, "reaction_energy_eV": {"r²SCAN+rVV10": -4.89, "rev-vdW-DF2": -4.13, "optB88-vdW": -3.96, "spread": "0.93 eV (19%)"}, "vibrations": "calculated", "log10_prefactor_per_second_at_250_C": 13.2}, "other_reactions": [{"equation": "Hf(NMe₂)₄ → Hf(NMe₂)₃* + NMe₂*", "doubts": ["Some of these results are doubtful; see the notes after them."], "r²SCAN+rVV10": {"reaction_energy_eV": -4.24}, "notes_on_the_results": {"doubts": ["At 250 °C its product mostly falls back.", "One of its bonds parts where no saddle was located, so its saddle is that of another stage."]}}]}, "fluorinated HfO₂": {"cell": "1.19 nm², 97 atoms before the gas, 1×1 k-points and 570 eV", "whole_molecule": {"held_by": "1 bond between its Hf and the face's F and 2 bonds between its N and the face's Hf", "shortest_distances_Å": {"its Hf to the face's F": 2.25, "its N to the face's Hf": 2.38}, "its_most_stretched_bond": "Hf–N, by 8%", "bader_charge_of_the_bound_molecule_e": 0.2, "binding_energy_eV": {"r²SCAN+rVV10": -2.92, "rev-vdW-DF2": -2.3, "optB88-vdW": -2.75, "HSE06-D3(BJ)": -2.93, "ωB97M-V": -3.04, "spread": "0.74 eV (25%)"}, "vibrations": "calculated", "desorption": {"log10_prefactor_per_second_at_250_C": 23.2, "log10_rate_constant_per_second": {"r²SCAN+rVV10": [-9.4, -3.2, 1.1], "rev-vdW-DF2": [-2.1, 2.8, 6.0], "optB88-vdW": [-7.4, -1.6, 2.4], "HSE06-D3(BJ)": [-9.6, -3.3, 0.9], "ωB97M-V": [-11.0, -4.4, 0.0], "spread": [8.9, 7.2, 6.0]}}}, "fastest_reaction_by_r²SCAN+rVV10_at_250_C": {"equation": "Hf(NMe₂)₄ → Hf(NMe₂)₃* + NMe₂*", "doubts": ["Some of these results are doubtful; see the notes after them."], "sort": "scission of its Hf–NMe₂ bond", "lengths_at_its_top_Å": {"Hf–N, parting": 3.24, "Hf–F, forming": 2.05, "N–Hf, forming": 2.14}, "bader_charge_of_the_gas's_atoms_at_its_end_e": 0.26, "reaction_energy_eV": {"r²SCAN+rVV10": -3.01, "rev-vdW-DF2": -2.43, "optB88-vdW": -2.88, "HSE06-D3(BJ)": -3.12, "ωB97M-V": -3.11, "spread": "0.69 eV (23%)"}, "vibrations": "calculated", "log10_prefactor_per_second_at_250_C": 15.4, "notes_on_the_results": {"doubts": ["Another proposed path, which might be lower, came to nothing in DFT.", "Its saddle is very loose, or another motion's."]}}, "other_reactions": [{"equation": "F* + Hf(NMe₂)₄ → NMe₂* + HfF(NMe₂)₃", "doubts": ["Some of these results are doubtful; see the notes after them."], "r²SCAN+rVV10": {"reaction_energy_with_the_by_product_in_the_gas_eV": -0.24}, "notes_on_the_results": {"doubts": ["On its path the molecule comes near its periodic image, so the values include that contact."]}}]}}, "inhibitor_on_the_clean_surfaces": {"W(110)": {"whole_molecule": {"held_by": "10 bonds between its C and the face's W and 1 bond between its N and the face's W", "shortest_distances_Å": {"its C to the face's W": 2.19, "its N to the face's W": 2.28}, "its_most_stretched_bond": "C–C, by 6%", "bader_charge_of_the_bound_molecule_e": -1.12, "binding_energy_eV": {"r²SCAN+rVV10": -3.68, "rev-vdW-DF2": -3.2, "optB88-vdW": -2.91, "spread": "0.77 eV (21%)"}, "vibrations": "calculated", "desorption": {"log10_prefactor_per_second_at_250_C": 19.5, "log10_rate_constant_per_second": {"r²SCAN+rVV10": [-24.6, -16.1, -10.4], "rev-vdW-DF2": [-18.8, -11.5, -6.5], "optB88-vdW": [-15.3, -8.7, -4.2], "spread": [9.3, 7.4, 6.2]}}}, "fastest_reaction_by_r²SCAN+rVV10_at_250_C": {"equation": "aniline → NHPh* + H*, by N–H scission", "doubts": ["Some of these results are doubtful; see the notes after them."], "sort": "scission of its N–H bond", "lengths_at_its_top_Å": {"N–H, parting": 1.38}, "bader_charge_of_the_gas's_atoms_at_its_end_e": -1.82, "reaction_energy_eV": {"r²SCAN+rVV10": -3.94, "rev-vdW-DF2": -3.4, "optB88-vdW": -3.14, "spread": "0.80 eV (20%)"}, "vibrations": "calculated", "log10_prefactor_per_second_at_250_C": 13.5, "notes_on_the_results": {"doubts": ["By r²SCAN+rVV10 at 250 °C its H could return within a second, so its rate holds only if that H is carried off.", "Its reaction energy is that of a lower form of the product, to which no way was calculated."]}}, "other_reactions": [{"equation": "aniline → C₆H₆N* + H*, by C–H scission", "r²SCAN+rVV10": {"reaction_energy_eV": -3.82}}]}, "fluorinated HfO₂": {"cell": "1.19 nm², 97 atoms before the gas, 1×1 k-points and 570 eV", "doubts": ["Some of these results are doubtful; see the notes after them."], "whole_molecule": {"held_by": "1 bond between its N and the face's Hf and 1 hydrogen bond between its H and the face's F", "shortest_distances_Å": {"its N to the face's Hf": 2.37, "its H to the face's F": 1.97}, "its_most_stretched_bond": "N–C, by 4%", "bader_charge_of_the_bound_molecule_e": 0.12, "binding_energy_eV": {"r²SCAN+rVV10": -1.55, "rev-vdW-DF2": -1.36, "optB88-vdW": -1.51, "HSE06-D3(BJ)": -1.63, "ωB97M-V": -1.56, "spread": "0.27 eV (17%)"}, "vibrations": "calculated", "desorption": {"log10_prefactor_per_second_at_250_C": 17.5, "log10_rate_constant_per_second": {"r²SCAN+rVV10": [0.7, 3.9, 6.1], "rev-vdW-DF2": [3.0, 5.8, 7.6], "optB88-vdW": [1.2, 4.3, 6.4], "HSE06-D3(BJ)": [-0.3, 3.1, 5.4], "ωB97M-V": [0.6, 3.8, 6.0], "spread": [3.3, 2.7, 2.2]}}}, "fastest_reaction_by_r²SCAN+rVV10_at_250_C": {"equation": "F* + aniline → NHPh* + HF", "sort": "condensation of its N–H with the face's F", "lengths_at_its_top_Å": {"H–N, parting": 2.26, "H–F, forming": 0.94, "N–Hf, forming": 2.46}, "reaction_energy_with_the_by_product_in_the_gas_eV": {"r²SCAN+rVV10": 0.96, "rev-vdW-DF2": 1.16, "optB88-vdW": 1.08, "HSE06-D3(BJ)": 0.81, "ωB97M-V": 0.81, "spread": "0.35 eV (36%)"}, "desorption_barrier_of_the_by_product_eV": {"r²SCAN+rVV10": 1.16, "rev-vdW-DF2": 1.05, "optB88-vdW": 1.1, "HSE06-D3(BJ)": 1.02, "ωB97M-V": 1.08, "spread": "0.14 eV (12%)"}, "vibrations": "calculated", "log10_prefactor_per_second_at_250_C": 12.5}, "other_reactions": [{"equation": "aniline → NHPh* + H*, by N–H scission", "r²SCAN+rVV10": {"reaction_energy_eV": -0.48}, "notes_on_the_results": {"doubts": ["At 250 °C its product mostly falls back."]}}], "notes_on_the_results": {"doubts": ["The face has rearranged under the bound molecule, in that 1 of its Hf–F bonds parted. The binding includes that, and no barrier to it was searched for."]}}}, "inhibitor_layers": {"W(110)": {"form": "a layer of C₆H₆N from aniline, held by N–W and C–W bonds (aniline → C₆H₆N* + ½ H₂)", "molecules_in_the_cell": 4, "molecules_per_nm2": 2.7, "height_Å": 3.5, "bonds_to_the_face": {"N–W": {"for_each_molecule": 2.0, "mean_Å": 2.21}, "C–W": {"for_each_molecule": 6.0, "mean_Å": 2.4}}, "share_of_the_face_hidden_from_above": 0.9, "widest_opening_from_above_Å": 1.9, "widest_opening_with_one_missing_Å": 4.2, "energy_of_adding_the_first_eV": {"r²SCAN+rVV10": -3.16, "rev-vdW-DF2": -2.84, "optB88-vdW": -2.62, "spread": "0.54 eV (17%)"}, "loss_by_H₂O": {"equation": "C₆H₆N* + H₂O → aniline + OH*", "doubts": ["Some of these results are doubtful; see the notes after them."], "note": "In r²SCAN+rVV10 its top is crossed far faster than this, and the rate is set by the escape of what leaves.", "vibrations": "calculated", "notes_on_the_results": {"doubts": ["The layer is crowded, in that its weakest molecule gains 1.6 eV less than a lone one in r²SCAN+rVV10. Any one molecule's loss can relieve that, so a fast loss may only thin the layer."]}}}, "fluorinated HfO₂": {"form": "a layer of whole aniline molecules (aniline → aniline*)", "molecules_in_the_cell": 4, "molecules_per_nm2": 3.3, "height_Å": 3.8, "bonds_to_the_face": {"N–Hf": {"for_each_molecule": 1.0, "mean_Å": 2.47}}, "share_of_the_face_hidden_from_above": 0.93, "widest_opening_from_above_Å": 1.8, "widest_opening_with_one_missing_Å": 3.7, "energy_of_adding_the_first_eV": {"r²SCAN+rVV10": -1.55, "rev-vdW-DF2": -1.36, "optB88-vdW": -1.51, "HSE06-D3(BJ)": -1.63, "ωB97M-V": -1.56, "spread": "0.27 eV (17%)"}}}, "precursor_on_a_full_layer": {"W(110)": {"cell": "1.48 nm², with 136 atoms in the slab and its layer, 2×2 k-points and a cutoff of 510 eV", "whole_molecule": {"held_by": "no bond or hydrogen bond, going by distances", "shortest_distances_Å": {"its H to an inhibitor's H": 2.1}, "height_of_its_Hf_above_the_undisturbed_layer's_highest_heavy_atom_Å": 1.7, "bader_charge_of_the_bound_molecule_e": -0.01, "binding_energy_eV": {"r²SCAN+rVV10": -0.97, "rev-vdW-DF2": -0.82, "optB88-vdW": -1.12, "spread": "0.30 eV (31%)"}, "vibrations": "estimated", "desorption": {"log10_prefactor_per_second_at_250_C": 19.1, "log10_rate_constant_per_second": {"r²SCAN+rVV10": [8.8, 10.8, 12.1], "rev-vdW-DF2": [10.6, 12.3, "at once"], "optB88-vdW": [7.1, 9.4, 11.0], "spread": [3.5, 2.9, null]}}}, "fastest_reaction_by_r²SCAN+rVV10_at_250_C": {"equation": "Hf(NMe₂)₄ → C₈H₂₃HfN₄* + H*, by C–H scission", "doubts": ["Some of these results are doubtful; see the notes after them."], "sort": "scission of one of its C–H bonds", "lengths_at_its_top_Å": {"C–H, parting": 1.63}, "vibrations": "estimated", "log10_prefactor_per_second_at_250_C": 11.6, "notes_on_the_results": {"doubts": ["By r²SCAN+rVV10 at 250 °C its H could return within a second, so its rate holds only if that H is carried off.", "Its saddle wasn't followed down to the reactants and the products.", "The search moved inhibitors by up to 1.9 Å across the face, and the energies include that. No barrier to those moves was calculated, so the layer may block more than this shows."]}}, "other_reactions": [{"equation": "Hf(NMe₂)₄ → Hf(NMe₂)₃* + NMe₂*", "doubts": ["Some of these results are doubtful; see the notes after them."], "notes_on_the_results": {"doubts": ["At 250 °C its product mostly falls back.", "The search moved inhibitors by up to 2.3 Å across the face, and the energies include that. No barrier to those moves was calculated, so the layer may block more than this shows."]}}, {"equation": "[C₆H₅N]H* + Hf(NMe₂)₄ → [C₆H₅N]Hf(NMe₂)₃* + HNMe₂, where the inhibitor's group is in square brackets", "r²SCAN+rVV10": {"reaction_energy_with_the_by_product_in_the_gas_eV": -0.62}}]}, "fluorinated HfO₂": {"note": "These take the layer as given, though r²SCAN+rVV10 doesn't show it to stay at 150 or 250 or 350 °C.", "cell": "1.19 nm², with 153 atoms in the slab and its layer, 1×1 k-points and a cutoff of 570 eV", "whole_molecule": {"held_by": "no bond or hydrogen bond, going by distances", "shortest_distances_Å": {"its H to an inhibitor's H": 2.13}, "height_of_its_Hf_above_the_undisturbed_layer's_highest_heavy_atom_Å": 2.7, "bader_charge_of_the_bound_molecule_e": 0.01, "binding_energy_eV": {"r²SCAN+rVV10": -0.76, "rev-vdW-DF2": -0.67, "optB88-vdW": -1.02, "HSE06-D3(BJ)": -0.84, "ωB97M-V": -0.86, "spread": "0.35 eV (46%)"}, "vibrations": "estimated", "desorption": {"log10_prefactor_per_second_at_250_C": 19.1, "log10_rate_constant_per_second": {"r²SCAN+rVV10": [11.3, 12.8, "at once"], "rev-vdW-DF2": [12.4, "at once", "at once"], "optB88-vdW": [8.3, 10.3, 11.7], "HSE06-D3(BJ)": [10.5, 12.1, "at once"], "ωB97M-V": [10.2, 11.9, 13.1], "spread": [4.1, null, null]}}}}}, "precursor_on_a_layer_with_one_molecule_missing": {"W(110)": {"cell": "1.48 nm², with 123 atoms in the slab and its layer, 2×2 k-points and a cutoff of 510 eV", "whole_molecule": {"held_by": "hydrogen bonding of its N to an inhibitor's H", "shortest_distances_Å": {"its N to an inhibitor's H": 2.35}, "height_of_its_Hf_above_the_undisturbed_layer's_highest_heavy_atom_Å": 2.6, "bader_charge_of_the_bound_molecule_e": -0.05, "binding_energy_eV": {"r²SCAN+rVV10": -1.08, "rev-vdW-DF2": -0.88, "optB88-vdW": -1.17, "spread": "0.29 eV (27%)"}, "vibrations": "estimated", "desorption": {"log10_prefactor_per_second_at_250_C": 19.1, "log10_rate_constant_per_second": {"r²SCAN+rVV10": [7.6, 9.8, 11.3], "rev-vdW-DF2": [10.0, 11.7, 12.9], "optB88-vdW": [6.4, 8.9, 10.5], "spread": [3.6, 2.8, 2.4]}}}, "fastest_reaction_by_r²SCAN+rVV10_at_250_C": {"equation": "[C₆H₅N]H* + Hf(NMe₂)₄ → [C₆H₅N]Hf(NMe₂)₃* + HNMe₂, where the inhibitor's group is in square brackets", "sort": "an attack at the inhibitor's own N–H", "lengths_at_its_top_Å": {"N–H, parting": 1.43, "H–N, forming": 1.23, "Hf–N, forming": 3.92}, "reaction_energy_with_the_by_product_in_the_gas_eV": {"r²SCAN+rVV10": -1.25, "rev-vdW-DF2": -0.98, "optB88-vdW": -1.15, "spread": "0.27 eV (22%)"}, "desorption_barrier_of_the_by_product_eV": "The products lie under 0.1 eV higher apart than where the path ended, which may be a strained state.", "vibrations": "estimated", "log10_prefactor_per_second_at_250_C": 11.6}, "other_reactions": [{"equation": "Hf(NMe₂)₄ → C₈H₂₃HfN₄* + H*, by C–H scission", "r²SCAN+rVV10": {"reaction_energy_eV": -1.73}}]}, "fluorinated HfO₂": {"note": "These take the layer as given, though r²SCAN+rVV10 doesn't show it to stay at 150 or 250 or 350 °C.", "cell": "1.19 nm², with 139 atoms in the slab and its layer, 1×1 k-points and a cutoff of 570 eV", "whole_molecule": {"held_by": "no bond or hydrogen bond, going by distances", "shortest_distances_Å": {"its H to the face's F": 2.3}, "height_of_its_Hf_above_the_undisturbed_layer's_highest_heavy_atom_Å": 1.3, "bader_charge_of_the_bound_molecule_e": 0.02, "binding_energy_eV": {"r²SCAN+rVV10": -0.96, "rev-vdW-DF2": -0.84, "optB88-vdW": -1.24, "HSE06-D3(BJ)": -1.08, "ωB97M-V": -1.06, "spread": "0.40 eV (42%)"}, "vibrations": "estimated", "desorption": {"log10_prefactor_per_second_at_250_C": 19.1, "log10_rate_constant_per_second": {"r²SCAN+rVV10": [9.0, 11.0, 12.2], "rev-vdW-DF2": [10.4, 12.1, "at once"], "optB88-vdW": [5.7, 8.3, 10.0], "HSE06-D3(BJ)": [7.5, 9.7, 11.2], "ωB97M-V": [7.8, 10.0, 11.4], "spread": [4.7, 3.8, null]}}}}}, "comparison": {"about": "These are calculated steps on ideal slabs, and no forecast of whether or where a film grows, even where the methods agree. A rule that we built on such steps called 22 of 50 published cases of selective deposition rightly (44%), where always saying “no selectivity” gets 25. What follows comes from the same states as the rates above. The precursor's uptake is how often an empty site gains it for at least a second. Where the bound molecule stays that long, every collision is assumed to count, less any that a calculated saddle before that state turns back. Otherwise it's the collisions times the chance of its likeliest reaction that leaves its central atom there. It has a range where a product can fall back or carry that atom off, or where the whole molecule, if it ignored its neighbours, would fill most sites but leaves within a second, as the further step that uses that state up takes a second or no time. Where r²SCAN+rVV10 has a by-product leave within that second, its calculated exit is the further step, and gives no range. By our own criterion the inhibitor stays where a lone molecule takes the layer's form within 100 s at 100 Pa, and then can't return to the gas within a second. A form that loses an H to a metal, or an acidic one to a bare metallic nitride's N or a metal's adsorbed O (whose hop to the metal is assumed), stays instead unless it's over 0.2 eV uphill in free energy, with that H adsorbed or gone as H₂ at 0.1 Pa, and always where we lack the H's energy. The layer is then taken to be complete, unless heat removes one of its molecules, or takes one over the top of a scission on a metal (other than a β hydrogen's), within a second, which may only thin it, and the precursor then has no rate. Nor has it where a form that wouldn't last crosses such a top, or loses one of two fragments other than H, sooner than it returns to the gas. Otherwise, where no form stays the surface is taken to be clean, though a few molecules may still break there, and where only another form does, whose layer wasn't calculated, the precursor has no rate. A layer is full by our own cut-off on what a further molecule gains, and a missing molecule's site is as it was before the inhibitor came. Further bonds, cross-links and reactions of a molecule's leftover ligands are left out, and only a few sorts of loss were searched. A form that has given off a by-product is assumed not to return, though on a hydroxylated oxide it might, by taking a neighbouring OH's proton.", "the_inhibitor's_fate": {"W(110)": {"note": "These leave out its decomposition, which has no calculated rate.", "r²SCAN+rVV10": ["stays unless it decomposes", "stays unless it decomposes", "stays unless it decomposes"], "rev-vdW-DF2": ["stays unless it decomposes", "stays unless it decomposes", "stays unless it decomposes"], "optB88-vdW": ["stays unless it decomposes", "stays unless it decomposes", "stays unless it decomposes"]}, "fluorinated HfO₂": {"r²SCAN+rVV10": ["reacts too slowly to stay", "reacts too slowly to stay", "reacts too slowly to stay"], "rev-vdW-DF2": ["reacts too slowly to stay", "reacts too slowly to stay", "reacts too slowly to stay"], "optB88-vdW": ["reacts too slowly to stay", "reacts too slowly to stay", "reacts too slowly to stay"], "HSE06-D3(BJ)": ["is thinned by heat", "reacts too slowly to stay", "reacts too slowly to stay"], "ωB97M-V": ["reacts too slowly to stay", "reacts too slowly to stay", "reacts too slowly to stay"]}}, "log10_of_the_precursor's_uptake_on_W(110)_over_that_on_fluorinated HfO₂": {"without the inhibitor": {"r²SCAN+rVV10": [0.0, 0.0, 0.0], "rev-vdW-DF2": [0.0, 0.2, "0.0 to 3.3"], "optB88-vdW": [0.0, 0.0, 0.1], "spread": [0.0, 0.2, 3.3]}}, "at_250_C": {"the inhibitor": "By r²SCAN+rVV10, on W(110) the inhibitor stays unless it decomposes, and on fluorinated HfO₂ it reacts too slowly to stay. On W(110) no rate is given for the layer's loss by heat.", "without the inhibitor": "By r²SCAN+rVV10, on W(110) the precursor binds by 4.0 eV and stays, and is assumed to be taken up at every collision, which is an upper limit, as any barrier on its way in is left out. On fluorinated HfO₂ the precursor binds by 2.9 eV and stays, and is assumed to be taken up at every collision, which is an upper limit, as any barrier on its way in is left out. On fluorinated HfO₂ the precursor also reacts and leaves again (F* + Hf(NMe₂)₄ → NMe₂* + HfF(NMe₂)₃), at about 10^-2 s⁻¹, which doesn't deposit its central atom but changes the face. Its calculated uptake is within tenfold on the two by all 3 methods. It's over 1 s⁻¹ on both by all 3 methods."}}, "run_times": {"about": "Measured hours of all the calculations that this pair draws on, most of which other records share. A card is a GPU.", "programs": ["dft", "dft", "PET-MAD-S 1.6.0", "dft-python", "simple-dftd3 1.7"], "r²SCAN+rVV10": {"core_hours": 1603.42}, "rev-vdW-DF2": {"core_hours": 166.94}, "optB88-vdW": {"core_hours": 173.81}, "HSE06-D3(BJ)": {"core_hours": 196.51, "card_hours": 0.01}, "ωB97M-V": {"core_hours": 798.86, "card_hours": 0.02}, "searches, and other runs": {"core_hours": 685.51, "card_hours": 0.44}}}